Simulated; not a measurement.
{"formula": "Ge(SO3)2", "space_group": "P2_1/c", "property": "point defect", "of": {"defect": "interstitial Ge"}, "method": {"name": "HSE06 supercell at one k-point, with the atoms held where r²SCAN left them after a search in PBEsol, and corrected for its size", "program": "VASP 6.6.1, with our DFT code for the band gap and the permittivities, and pydefect 0.10.1 for the correction"}, "notes": ["Charges from +4 to 0 were calculated, in a supercell of 72 atoms whose images lie 9.8 Å apart. There, at one mean-value k-point, away from Γ, VASP relaxed 19 defect structures with PBEsol, and then, with r²SCAN, the best at each charge that the defect held. A relaxation stops, often at its first step in the second functional, once it is predicted to gain under 4 meV more in the first or 8 meV in the second, and that gain is counted. One that runs out of steps may have up to 50 meV left. The size correction (after Kumagai and Oba) uses a static permittivity of 6.0 to 8.7 by axis.", "Only its likeliest places were calculated, so a lower one may have been missed. Only the nearest neighbours are listed, so longer bonds may be left out.", "The remaining notes are on the crystal's structure and ground state.", "The gap in r²SCAN is typically 20 to 30% too narrow, by our tests."], "caution": "Some of these results are doubtful; see the notes after them.", "values": {"host_band_gap_eV": 5.07, "stable_charges": [2, 0], "further_charges_may_be_stable": true, "transition_levels": [{"charges": "+2/0", "above_valence_band_eV": 3.13, "below_conduction_band_eV": 1.94}]}, "structure": {"cell": {"a": 4.907, "b": 6.643, "c": 8.67, "beta": 123.88}, "sites": [["Ge", "2a", 0, 0, 0], ["S", "4e", 0.32, 0.1866, 0.8086], ["O", "4e", 0.206, 0.0934, 0.2457], ["O", "4e", 0.2771, 0.1717, 0.9733], ["O", "4e", 0.3035, 0.7152, 0.5857]], "relaxed_in": "r²SCAN", "starting_structure": "a guess, made by putting other elements into another crystal's structure, and relaxing or resizing it with learned potentials"}, "ground_state": {"method": "r²SCAN", "program": "our DFT code", "energy_above_hull_meV_per_atom": 32, "magnetic_order": "none"}, "notes_on_the_results": {"notes": ["VASP then ran HSE06 on five of the defect's structures and on the perfect cell, with the atoms held. Those are the states that were stable in r²SCAN or might become so, and the hybrid hasn't tested any other charge. The valence-band top is the perfect cell's highest level, moved by r²SCAN's step from its k-point to the true top, and the gap of 5.1 eV is HSE06's by our DFT code.", "As the Fermi level rises through the gap, the defect's charge goes from +2 to 0. (+2/0) lies 3.13 eV above the valence-band top and 1.94 eV below the conduction-band bottom. It takes more than one electron at once (negative U), and there the charge +1 lies 0.45 eV higher. No negative state was found to be stable in the gap.", "Counting from the valence-band top, the study from r²SCAN's energies, in the same gap, has (+3/+2) at 0.21 eV; (+2/0) at 3.15 eV.", "At a charge of +2, it has 5 O at 2.26 to 2.71 Å and 2 S at 2.75 Å. At a charge of 0, it has 2 O at 1.98 to 2.03 Å, and 3 O atoms have moved 0.7 to 0.9 Å off their sites.", "At a charge of +4 and 0 at least one starting structure didn't settle, or rearranged the whole cell, and is left out. No run was made at a negative charge, since the search stops where PBEsol shows no level of the defect's own for more electrons, so such a state isn't ruled out.", "HSE06 often makes so wide a gap too narrow, by a few tenths of an eV or, in the widest, by over 2 eV, so levels may lie further from one edge or both than is given, and one just inside the true gap may be missed."], "on_the_method": {"known_error": "This sort of defect wasn't checked systematically, but donors' levels deeper than 0.1 eV were 0.3 eV from measured ones on average, and anion vacancies' 0.5 eV."}}, "run_times": {"this_property": ["Our DFT code, r²SCAN single point (18 atoms, 48 k-points): 13 s on 4 vCPUs (Intel Xeon).", "Our DFT code, HSE06 single point with band energies (18 atoms, 24 k-points, bands at 1 k-point): 39 s on 16 vCPUs (AMD EPYC).", "Our DFT code, r²SCAN single point with band energies (18 atoms, 72 k-points, bands at 4 k-points): 13 s on 4 vCPUs (AMD EPYC).", "Our DFT code, r²SCAN DFPT Γ-point phonons, permittivity and Born charges with their ground state (18 atoms, 48 k-points, further k-points of its own for the field's response): 35 s on 16 vCPUs (AMD EPYC).", "pydefect, finite-size charge corrections, 23 runs: 2 to 4 s each on 4 vCPUs (AMD EPYC), summing to 65 s.", "Its runs, timed or not, include those on the perfect crystal, and the semilocal search for the defect's structures."]}}